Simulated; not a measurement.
{"case": "Se in place of As at the interface of Al₀.₂₅Ga₀.₇₅As on GaAs(001)", "method": "The results below are calculated by density functional theory, and not measured. Each follows the name of its functional. The learned potential PET-MAD relaxed 72 starting structures. From its lowest and displacements of the best, r²SCAN in our DFT code (PAW, 500 eV, Gaussian smearing of 0.1 eV) relaxed 18 to 0.02 eV/Å on a shifted 3×3 k-mesh, and gave the listed sites' values on 7×7. The cell keeps the clean superlattice's size. HSE06, also in our DFT code, ran on the whole cell at r²SCAN's structures. Its value is its difference from r²SCAN on 2×2, added to r²SCAN's. Taking that on 2×2 with another shift instead moves the energies and shifts that are given by up to 0.01 eV. Band edges are the bulk crystal's in the same functional, placed in the cell by the potential at its atoms. For the lower density, only each region's lowest site, and any undistorted rival of a distorted one, were relaxed again by r²SCAN in a wider cell, with spin where they had it and values on 4×4. The meshes leave a change of under about 0.03 eV between the densities unresolved. A site has spin only where a moment is given. Nothing has spin–orbit coupling.", "check_against_measurements": "Eight partition energies, of B, P and As between Si or Ge and SiGe and of Be and Zn at junctions on GaAs and InP, were compared with values worked out from measured concentrations, after scaling to the measured alloy where that differed. r²SCAN had the preferred side right in all eight and missed them by 0.05 eV (root mean square), and HSE06 by 0.07 eV, against 0.12 eV for guessing no preference. Arsenic was tested only against Ge, and the values on Si are means over two ordered alloys, of which that with 25% Ge gave P no preference. No measurement tested the segregation energies to the interface itself, the shifts, the offsets, any interstitial, any other dopant or host, or any other sort of junction.", "numerical_checks": "In 13 cases at such junctions, r²SCAN single points in VASP came within 0.02 eV of our DFT code's for one segregation energy each and any shift, and a finer k-mesh moved those by up to 0.02 eV. A longer search found no lower site for that energy. In eight more, with Li, Na, Cu, Br, Tl, Pb, Sc and Cd, r²SCAN in VASP came within 0.03 eV.", "limits": "This is one ordered interface at 0 K, with one dopant atom in each cell. It has no steps, dislocations, vacancies, clusters or second phases, which can dominate a real sample, and nothing tests whether so much of the dopant would dissolve.", "interface": "Calculated figures here are r²SCAN's, unless another method is named. The cell is a coherent (001) superlattice of 28 Å of GaAs and 28 Å of Al₀.₂₅Ga₀.₇₅As, in the zinc-blende structure, at r²SCAN's lattice constant of GaAs (a = 5.667 Å). The Al₀.₂₅Ga₀.₇₅As has under 0.1% of strain. The Al₀.₂₅Ga₀.₇₅As is an ordered stand-in for the random alloy, in which every As has one Al and three Ga neighbours. Its cation planes are alternately half Al and pure Ga, and the boundary is taken at the plane of Ga before the first with Al. The atoms and the period were relaxed in r²SCAN from the ideal lattice's sites. No intermixed or stepped interface was tried, and there are no dislocations.", "definitions": "The segregation energy is that of the cell with Se on the lowest site found at the interface, less that with it on the lowest found in one side's interior, both in place of As. It is negative where the dopant prefers the interface, which reaches from about 4.5 Å under the boundary to 3.5 Å over it. The boundary is the height at which GaAs, below, meets Al₀.₂₅Ga₀.₇₅As. The energies in sites count from that lowest site at the interface. Every cell is neutral and has one dopant, so in an interior too the dopants form a sheet. Its carriers can pass to the other side, 1 to 2 nm away, so that reference isn't a bulk crystal's at a set Fermi level. The shift is the rise that the dopant gives to the bands of Al₀.₂₅Ga₀.₇₅As against those of GaAs, from the electrostatic potential at each side's deep atoms, followed along its slope to the boundary. Only one of the cell's two interfaces is doped. An offset is the edge of Al₀.₂₅Ga₀.₇₅As less that of GaAs. It wasn't tried in place of Ga or Al or as an interstitial, where it may lie lower.", "dopant_density_in_1e14_per_cm2": 1.56, "segregation_energy_eV": {"from the interior of GaAs": {"r2SCAN": -0.04, "HSE06": -0.04}, "from the interior of Al₀.₂₅Ga₀.₇₅As": {"r2SCAN": 0.0, "HSE06": 0.01}}, "band_offset_shift_eV": {"r2SCAN": null, "HSE06": null}, "lowest_site_at_the_interface": {"relaxed_in": "r2SCAN", "place": "the first atomic layer of Al₀.₂₅Ga₀.₇₅As", "sort": "in place of As", "height_over_the_boundary_A": 1.4, "neighbours": "1 Al at 2.49 Å and 3 Ga at 2.58 Å", "replaces_atom": 81}, "partition_energy_eV": {"inside Al₀.₂₅Ga₀.₇₅As less inside GaAs": {"r2SCAN": -0.04, "HSE06": -0.04}}, "band_offsets_eV": {"r2SCAN": {"clean": {"valence": -0.13, "conduction": 0.21}}, "HSE06": {"clean": {"valence": -0.13, "conduction": 0.19}}}, "at_a_lower_density_in_r2SCAN": {"dopant_density_in_1e14_per_cm2": 0.78, "segregation_energy_eV": {"from the interior of GaAs": -0.03, "from the interior of Al₀.₂₅Ga₀.₇₅As": 0.0}, "band_offset_shift_eV": null, "neighbours_at_the_interface": "1 Al at 2.50 Å and 3 Ga at 2.58 Å"}, "sites": [{"relaxed_in": "r2SCAN", "place": "the interior of GaAs", "sort": "in place of As", "height_over_the_boundary_A": -15.6, "neighbours": "4 Ga at 2.56 Å", "replaces_atom": 33, "counts_as_the_interface": false, "energy_eV": {"r2SCAN": 0.04, "HSE06": 0.04}}, {"relaxed_in": "r2SCAN", "place": "the eighth atomic layer of GaAs", "sort": "in place of As", "height_over_the_boundary_A": -9.9, "neighbours": "4 Ga at 2.56 Å", "replaces_atom": 49, "counts_as_the_interface": false, "energy_eV": {"r2SCAN": 0.04}}, {"relaxed_in": "r2SCAN", "place": "the fourth atomic layer of GaAs", "sort": "in place of As", "height_over_the_boundary_A": -4.2, "neighbours": "4 Ga at 2.56 Å", "replaces_atom": 65, "counts_as_the_interface": true, "energy_eV": {"r2SCAN": 0.04}, "band_offset_shift_eV": {"r2SCAN": null}}, {"relaxed_in": "r2SCAN", "place": "the second atomic layer of GaAs", "sort": "in place of As", "height_over_the_boundary_A": -1.4, "neighbours": "4 Ga at 2.56 Å", "replaces_atom": 73, "counts_as_the_interface": true, "energy_eV": {"r2SCAN": 0.04, "HSE06": 0.04}, "band_offset_shift_eV": {"r2SCAN": null, "HSE06": null}}, {"relaxed_in": "r2SCAN", "place": "the first atomic layer of Al₀.₂₅Ga₀.₇₅As", "sort": "in place of As", "height_over_the_boundary_A": 1.4, "neighbours": "1 Al at 2.49 Å and 3 Ga at 2.58 Å", "replaces_atom": 81, "counts_as_the_interface": true, "energy_eV": {"r2SCAN": 0.0, "HSE06": 0.0}, "band_offset_shift_eV": {"r2SCAN": null, "HSE06": null}}, {"relaxed_in": "r2SCAN", "place": "the interior of Al₀.₂₅Ga₀.₇₅As", "sort": "in place of As", "height_over_the_boundary_A": 12.8, "neighbours": "1 Al at 2.49 Å and 3 Ga at 2.58 Å", "replaces_atom": 113, "counts_as_the_interface": false, "energy_eV": {"r2SCAN": 0.0, "HSE06": -0.01}}], "change_in_an_electrons_potential_energy": {"about": "In r²SCAN, with the dopant on that lowest site: the median over the other atoms in slices of 4 Å, against the deep atoms of GaAs.", "height_over_the_boundary_A": [-26, -22, -18, -14, -10, -6, -1, 2, 6, 10, 14, 18, 22, 26, 28], "eV": [0.04, 0.03, 0.03, 0.0, -0.04, -0.12, -0.3, -0.38, -0.21, -0.09, -0.02, 0.01, 0.02, 0.03, 0.04]}, "why_null": ["For r²SCAN's shift, HSE06's shift, the lower density's shift and a shift in sites: the doped cell has a partly filled band or bent bands, so that the shift depends on where it's read."], "structures": {"about": "Cartesian positions in Å, both relaxed in r²SCAN. The doped one has the lowest site at the interface, and began from PET-MAD's relaxed structure. Atoms count from 1.", "cell": [[8.0147, 0.0, 0.0], [0.0, 8.0147, 0.0], [0.0, 0.0, 56.6979]], "boundary_z": 27.62, "clean": ["As 4.007 2.005 0.701", "As -0.001 6.013 0.701", "As 4.007 6.010 0.701", "As -0.001 2.002 0.701", "Ga -0.001 0.000 2.118", "Ga 4.007 4.007 2.118", "Ga 4.007 0.000 2.116", "Ga 0.000 4.007 2.116", "As 2.004 0.000 3.534", "As 6.011 4.007 3.534", "As 6.010 0.000 3.534", "As 2.003 4.007 3.534", "Ga 2.004 2.003 4.951", "Ga 6.011 6.011 4.951", "Ga 2.004 6.011 4.951", "Ga 6.011 2.004 4.951", "As 4.008 2.003 6.367", "As 0.000 6.011 6.368", "As 4.007 6.010 6.368", "As 0.000 2.003 6.367", "Ga 0.000 0.000 7.784", "Ga 4.007 4.007 7.784", "Ga 4.007 0.000 7.784", "Ga 0.000 4.007 7.784", "As 2.004 0.000 9.201", "As 6.011 4.007 9.201", "As 6.011 0.000 9.201", "As 2.004 4.007 9.201", "Ga 2.004 2.003 10.618", "Ga 6.011 6.011 10.618", "Ga 2.003 6.011 10.618", "Ga 6.011 2.004 10.618", "As 4.007 2.004 12.035", "As 0.000 6.011 12.035", "As 4.007 6.011 12.035", "As 0.000 2.004 12.034", "Ga -0.001 0.000 13.451", "Ga 4.007 4.008 13.451", "Ga 4.007 0.000 13.452", "Ga -0.001 4.007 13.451", "As 2.003 0.001 14.868", "As 6.010 4.008 14.868", "As 6.010 0.001 14.868", "As 2.003 4.008 14.868", "Ga 2.003 2.004 16.284", "Ga 6.010 6.012 16.285", "Ga 2.003 6.012 16.285", "Ga 6.010 2.005 16.284", "As 4.006 2.004 17.701", "As -0.001 6.012 17.701", "As 4.006 6.012 17.701", "As -0.001 2.005 17.701", "Ga -0.001 0.001 19.118", "Ga 4.006 4.008 19.118", "Ga 4.006 0.001 19.119", "Ga -0.001 4.008 19.118", "As 2.002 0.001 20.535", "As 6.009 4.008 20.535", "As 6.009 0.001 20.535", "As 2.002 4.008 20.535", "Ga 2.002 2.004 21.952", "Ga 6.009 6.011 21.952", "Ga 2.002 6.012 21.952", "Ga 6.010 2.004 21.952", "As 4.006 2.004 23.368", "As -0.002 6.011 23.368", "As 4.005 6.012 23.368", "As -0.002 2.005 23.368", "Ga -0.001 0.001 24.784", "Ga 4.006 4.008 24.784", "Ga 4.006 0.000 24.786", "Ga -0.001 4.008 24.786", "As 2.001 0.000 26.201", "As 6.008 4.007 26.201", "As 6.011 0.000 26.201", "As 2.004 4.007 26.201", "Ga 2.003 2.003 27.618", "Ga 6.010 6.011 27.618", "Ga 2.003 6.011 27.618", "Ga 6.010 2.003 27.618", "As 4.007 2.003 29.037", "As 0.000 6.011 29.037", "As 4.007 6.011 29.037", "As -0.001 2.003 29.037", "Al 0.000 0.000 30.454", "Al 4.008 4.007 30.453", "Ga 4.007 0.000 30.456", "Ga -0.001 4.007 30.456", "As 2.001 -0.001 31.872", "As 6.009 4.006 31.872", "As 6.013 -0.001 31.872", "As 2.006 4.006 31.872", "Ga 2.004 2.003 33.291", "Ga 6.011 6.010 33.291", "Ga 2.004 6.010 33.291", "Ga 6.011 2.003 33.291", "As 4.008 2.004 34.710", "As 0.000 6.012 34.710", "As 4.008 6.009 34.710", "As 0.000 2.002 34.710", "Al 0.000 0.000 36.127", "Al 4.007 4.007 36.127", "Ga 4.007 0.000 36.127", "Ga 0.000 4.007 36.127", "As 2.003 0.000 37.544", "As 6.010 4.007 37.545", "As 6.013 0.000 37.544", "As 2.006 4.007 37.544", "Ga 2.004 2.004 38.964", "Ga 6.011 6.011 38.964", "Ga 2.004 6.011 38.964", "Ga 6.011 2.003 38.964", "As 4.008 2.005 40.383", "As 0.000 6.013 40.383", "As 4.008 6.010 40.383", "As 0.000 2.002 40.383", "Al 0.000 0.000 41.800", "Al 4.007 4.008 41.800", "Ga 4.007 0.000 41.800", "Ga -0.001 4.007 41.800", "As 2.002 0.001 43.217", "As 6.009 4.008 43.217", "As 6.012 0.001 43.217", "As 2.005 4.008 43.217", "Ga 2.003 2.004 44.636", "Ga 6.010 6.011 44.637", "Ga 2.003 6.012 44.636", "Ga 6.010 2.004 44.636", "As 4.006 2.006 46.056", "As -0.001 6.013 46.056", "As 4.006 6.010 46.055", "As -0.001 2.003 46.055", "Al -0.001 0.000 47.473", "Al 4.006 4.008 47.473", "Ga 4.006 0.001 47.472", "Ga -0.001 4.008 47.472", "As 2.001 0.001 48.890", "As 6.008 4.008 48.890", "As 6.011 0.001 48.890", "As 2.003 4.008 48.890", "Ga 2.002 2.005 50.309", "Ga 6.010 6.012 50.309", "Ga 2.002 6.012 50.309", "Ga 6.010 2.004 50.309", "As 4.006 2.007 51.728", "As -0.001 6.014 51.728", "As 4.006 6.010 51.728", "As -0.001 2.002 51.728", "Al -0.001 0.001 53.147", "Al 4.006 4.008 53.147", "Ga 4.006 0.001 53.144", "Ga -0.001 4.008 53.144", "As 2.003 0.000 54.563", "As 6.010 4.008 54.563", "As 6.010 0.001 54.563", "As 2.003 4.007 54.563", "Ga 2.003 2.004 55.982", "Ga 6.010 6.011 55.982", "Ga 2.003 6.011 55.982", "Ga 6.011 2.004 55.982"], "doped": ["As 4.007 1.994 0.713", "As 0.000 6.002 0.713", "As 4.007 5.999 0.713", "As 0.000 1.991 0.713", "Ga 0.000 -0.010 2.128", "Ga 4.007 3.997 2.128", "Ga 4.007 -0.010 2.126", "Ga 0.000 3.997 2.126", "As 2.004 -0.008 3.542", "As 6.011 4.000 3.542", "As 6.010 -0.008 3.542", "As 2.003 4.000 3.542", "Ga 2.003 1.997 4.956", "Ga 6.011 6.004 4.957", "Ga 2.003 6.004 4.957", "Ga 6.011 1.997 4.956", "As 4.007 2.000 6.372", "As 0.000 6.007 6.372", "As 4.007 6.007 6.372", "As 0.000 1.999 6.372", "Ga 0.000 -0.003 7.786", "Ga 4.007 4.004 7.786", "Ga 4.007 -0.003 7.786", "Ga 0.000 4.004 7.786", "As 2.004 0.000 9.202", "As 6.011 4.006 9.202", "As 6.010 0.000 9.202", "As 2.004 4.006 9.202", "Ga 2.003 2.004 10.617", "Ga 6.010 6.011 10.615", "Ga 2.004 6.011 10.615", "Ga 6.011 2.004 10.617", "As 4.007 2.006 12.033", "As 0.000 6.015 12.029", "As 4.007 6.014 12.032", "As 0.000 2.006 12.032", "Ga 0.000 0.002 13.445", "Ga 4.007 4.011 13.447", "Ga 4.007 0.003 13.447", "Ga 0.000 4.013 13.443", "As 2.002 0.005 14.862", "As 6.012 4.015 14.861", "As 6.012 0.005 14.862", "As 2.002 4.015 14.861", "Ga 2.000 2.012 16.272", "Ga 6.010 6.018 16.278", "Ga 2.003 6.018 16.278", "Ga 6.013 2.012 16.272", "As 4.007 2.016 17.681", "As -0.001 6.019 17.696", "As 4.007 6.020 17.696", "As -0.001 2.012 17.694", "Ga -0.001 0.009 19.108", "Ga 4.007 4.013 19.104", "Ga 4.007 0.018 19.098", "Ga -0.001 4.015 19.110", "As 2.008 0.015 20.520", "As 6.007 4.016 20.526", "As 6.006 0.015 20.520", "As 2.006 4.016 20.526", "Ga 1.998 2.013 21.941", "Ga 6.008 6.026 21.928", "Ga 2.006 6.026 21.927", "Ga 6.014 2.013 21.942", "As 4.006 2.009 23.359", "As -0.001 6.034 23.335", "As 4.007 6.019 23.357", "As -0.001 2.015 23.371", "Ga -0.001 0.008 24.775", "Ga 4.007 4.012 24.767", "Ga 4.007 0.007 24.772", "Ga -0.001 4.036 24.758", "As 2.003 -0.002 26.199", "As 6.013 4.030 26.186", "As 6.011 -0.002 26.199", "As 2.000 4.030 26.187", "Ga 1.917 2.022 27.555", "Ga 6.016 6.015 27.627", "Ga 1.998 6.015 27.628", "Ga 6.097 2.022 27.555", "Se 4.007 1.986 29.067", "As -0.001 5.994 29.047", "As 4.007 5.985 29.048", "As 0.000 1.991 29.056", "Al -0.001 -0.029 30.467", "Al 4.006 4.022 30.506", "Ga 4.007 -0.113 30.575", "Ga -0.001 3.997 30.477", "As 1.979 -0.034 31.914", "As 6.010 3.976 31.891", "As 6.034 -0.034 31.914", "As 2.003 3.976 31.891", "Ga 2.001 1.978 33.330", "Ga 6.021 5.971 33.336", "Ga 1.992 5.971 33.336", "Ga 6.013 1.978 33.330", "As 4.007 1.975 34.739", "As -0.001 5.968 34.768", "As 4.007 5.977 34.731", "As 0.000 1.971 34.748", "Al 0.000 -0.035 36.167", "Al 4.007 3.979 36.159", "Ga 4.007 -0.035 36.160", "Ga 0.000 3.968 36.185", "As 2.003 -0.031 37.575", "As 6.003 3.970 37.582", "As 6.011 -0.031 37.575", "As 2.011 3.971 37.582", "Ga 2.009 1.969 39.003", "Ga 6.009 5.979 38.997", "Ga 2.005 5.979 38.997", "Ga 6.005 1.969 39.003", "As 4.007 1.972 40.425", "As 0.000 5.983 40.411", "As 4.007 5.979 40.415", "As 0.000 1.972 40.412", "Al 0.000 -0.030 41.829", "Al 4.007 3.978 41.833", "Ga 4.007 -0.033 41.837", "Ga 0.000 3.978 41.830", "As 2.000 -0.029 43.247", "As 6.010 3.981 43.246", "As 6.014 -0.029 43.247", "As 2.004 3.981 43.246", "Ga 2.003 1.977 44.664", "Ga 6.012 5.984 44.666", "Ga 2.002 5.984 44.666", "Ga 6.011 1.977 44.664", "As 4.007 1.981 46.081", "As 0.000 5.988 46.084", "As 4.007 5.985 46.081", "As 0.000 1.978 46.082", "Al 0.000 -0.023 47.498", "Al 4.007 3.983 47.497", "Ga 4.007 -0.024 47.497", "Ga 0.000 3.983 47.498", "As 2.002 -0.021 48.912", "As 6.009 3.986 48.913", "As 6.012 -0.021 48.912", "As 2.005 3.986 48.913", "Ga 2.004 1.983 50.330", "Ga 6.011 5.991 50.330", "Ga 2.004 5.991 50.330", "Ga 6.011 1.983 50.330", "As 4.007 1.988 51.748", "As 0.000 5.995 51.747", "As 4.007 5.991 51.748", "As 0.000 1.984 51.748", "Al 0.000 -0.017 53.164", "Al 4.007 3.990 53.164", "Ga 4.007 -0.017 53.161", "Ga 0.000 3.990 53.161", "As 2.003 -0.014 54.578", "As 6.011 3.993 54.578", "As 6.011 -0.014 54.578", "As 2.004 3.993 54.578", "Ga 2.004 1.990 55.996", "Ga 6.011 5.997 55.996", "Ga 2.003 5.997 55.996", "Ga 6.011 1.990 55.996"]}, "run_times": ["r²SCAN relaxation in our DFT code, 19 runs (160 atoms): 256 to 841 s each on 16 vCPUs (AMD EPYC).", "search of the dopant's sites with the learned potential PET-MAD (160 atoms): 94 s on 16 vCPUs (Intel Xeon).", "r²SCAN single point in our DFT code, 13 runs (160 atoms): 267 to 464 s each on 32 vCPUs (AMD EPYC).", "HSE06 single point in our DFT code, 10 runs (160 atoms): 171 to 340 s each on 32 vCPUs (AMD EPYC).", "r²SCAN single point in our DFT code, 10 runs (160 atoms): 90 to 127 s each on 16 vCPUs (AMD EPYC).", "r²SCAN relaxation in our DFT code, 4 runs (320 atoms): 217 to 416 s each on 32 vCPUs (AMD EPYC).", "r²SCAN single point in our DFT code, 4 runs (320 atoms): 337 to 1,237 s each on 60 vCPUs (AMD EPYC, Intel Xeon).", "r²SCAN band edges of a bulk crystal in our DFT code, 4 runs (2 to 8 atoms): 2 to 15 s each on 16 vCPUs (AMD EPYC).", "HSE06 band edges of a bulk crystal in our DFT code, 2 runs (2 to 8 atoms): 8 to 34 s each on 16 vCPUs (AMD EPYC)."]}